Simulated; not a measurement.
{"formula": "RbZnBe3F9", "space_group": "P-6c2", "property": "point defect", "of": {"defect": "O on F's site", "site": ["F", "6k", 0.4249, 0.2766, 0.25]}, "method": {"name": "r²SCAN supercell at one k-point, searched from several starting structures in PBEsol, corrected for its size, and set against HSE06's band edges", "program": "VASP 6.6.1, with our DFT code for the band edges and the permittivity, and pydefect 0.10.1 for the correction", "known_error": "Twenty-four acceptors' levels were 0.26 eV from measured ones on average, and mostly too deep; formation energies were 0.5 eV off for Schottky and Frenkel pairs, nearly all in halides, and a like calculation of neutral oxygen vacancies was 0.8 eV off."}, "notes": ["Charges from +1 to −1 were calculated, in a supercell of 84 atoms whose images lie 9.7 Å apart. There, at one mean-value k-point, away from Γ, VASP relaxed eleven defect structures with PBEsol, and then, with r²SCAN, the best at each charge that the defect held. A relaxation stops, often at its first step in the second functional, once it is predicted to gain under 4 meV more in the first or 8 meV in the second, and that gain is counted. One that runs out of steps may have up to 50 meV left. The size correction (after Kumagai and Oba) uses a static permittivity of 4.3 to 5.1 by axis. Of two sites it is on the one that is lowest at a charge of −1, by 0.26 eV in PBEsol. Its other charges were started only there, and on another site its levels may differ.", "The remaining notes are on the crystal's structure and ground state.", "The gap of a halide in r²SCAN is typically 25 to 35% too narrow, by our tests."], "caution": "Some of these results are doubtful; see the notes after them.", "values": {"host_band_gap_eV": 8.8, "stable_charges": [1, 0, -1], "transition_levels": [{"charges": "+1/0", "above_valence_band_eV": 0.9, "below_conduction_band_eV": 7.9}, {"charges": "0/-1", "above_valence_band_eV": 4.37, "below_conduction_band_eV": 4.44}], "formation_energy_with_fermi_level_at_valence_band_top_eV": {"+1": 1.04, "0": 1.94, "-1": 6.31}, "formation_energy_with_fermi_level_in_mid_gap_eV": 1.91, "growth_for_these_energies": {"favours_the_defect": "most", "chemical_potentials_from_elements_at_0_K_eV": {"O": -1.1, "F": -2.85}, "in_equilibrium_with": ["O₂ gas at 1000 K and 1 bar", "solid BeO from the Materials Project", "solid ZnO from the Materials Project", "solid RbBe₂F₅ from the Materials Project"]}, "unpaired_electrons": {"+1": 0, "0": 1, "-1": 0}, "capture_of_a_carrier": {"charge_before": 0, "captures": "electron", "zero_phonon_line_eV": 4.44, "relaxation_energy_eV": 1.85, "mean_phonon_energy_meV": 88, "huang_rhys_factor": 20.9, "classical_barrier_to_nonradiative_capture_eV": 0.9, "emission_peak_if_radiative_eV": 2.59, "emission_width_at_300_K_eV": 0.98}}, "structure": {"cell": {"a": 6.675, "c": 9.674}, "sites": [["Rb", "2a", 0, 0, 0], ["Zn", "2c", "1/3", "2/3", 0], ["Be", "6k", 0.4561, 0.0559, 0.25], ["F", "6k", 0.4249, 0.2766, 0.25], ["F", "12l", 0.0817, 0.4213, 0.1192]], "relaxed_in": "r²SCAN", "starting_structure": "a calculated one from the Materials Project"}, "ground_state": {"method": "r²SCAN", "program": "our DFT code", "energy_above_hull_meV_per_atom": 0, "magnetic_order": "none"}, "notes_on_the_results": {"notes": ["Aligned by the mean electrostatic potential, HSE06's valence-band top lies 1.43 eV below r²SCAN's, and its conduction-band bottom 0.39 eV above r²SCAN's, whose gap is 6.98 eV with the supercell's settings. Unless it is said below, a deep level stays put while those edges move, so its depth changes by that edge's shift.", "At a charge of −1, it has 2 Be at 1.49 Å, where F had 2 Be at 1.58 Å. At a charge of 0, with one unpaired electron and 88% of the atoms' spin on one O, it has 2 Be at 1.63 Å, where F had 2 Be at 1.58 Å. At a charge of +1, it has 1 F at 1.50 Å and 2 Be at 1.61 to 1.70 Å, where F had 2 Be at 1.58 Å, and one F atom has moved 1.4 Å towards the defect's site.", "At a charge of 0 the defect can capture an electron from the conduction-band bottom, which frees 4.44 eV. The atoms then move, by 4.1 amu^½ Å in mass-weighted distance, and give 1.85 eV to phonons, so the emission peaks at 2.59 eV. Of that relaxation, 0.59 eV is the correction for the cell's size, mostly for the ions' polarisation beyond it. The motion and its forces are only those within the cell. By the forces that set off that motion, the phonons' mean energy is 88 meV, and so the Huang–Rhys factor is 21. That makes the band 0.95 eV wide at half its height in the cold, and 0.98 eV at 300 K. The two states' parabolas cross 0.90 eV up, which is the classical barrier to capture without light. Any error in HSE06's gap passes into these energies. Stiff modes rule the phonons' mean energy, so the Huang–Rhys factor is a lower bound. The electron is taken from its band's edge, though by this method it first traps itself in this crystal, by 0.97 eV, which would lower the zero-phonon line by as much. In our tests in GaN, this method's emission peaks were 0.15 to 0.9 eV too low.", "F₂ and O₂ are taken as no richer than at 1000 K and 1 bar, and all else is at 0 K. With the Fermi level less than 2.49 eV below the conduction-band bottom its energy is below zero, so it would form until it had pushed the Fermi level back.", "The level (+1/0) lies inside r²SCAN's own valence band, and would leave the gap if it moved with that edge to HSE06's. By this method, the last hole at a charge of +1 is bound hardly more deeply, if at all, than one that traps itself in the perfect crystal, which gains 1.62 eV with its self-interaction avoided. So it may belong or pass to the host, and that charge may not be stable. Only the nearest neighbours are listed, so longer bonds may be left out. HSE06 often makes so wide a gap too narrow, by a few tenths of an eV or, in the widest, by over 2 eV, so levels may lie further from one edge or both than is given, and one just inside the true gap may be missed. The edges' error also passes into the formation energies of charged states, and of those with a shallow or localised carrier."]}, "run_times": {"this_property": ["Our DFT code, r²SCAN single point (28 atoms, 48 k-points): 18 s on 4 vCPUs (Intel Xeon).", "Our DFT code, HSE06 single point with band energies (28 atoms, 18 k-points, bands at 1 k-point): 59 s on 16 vCPUs (Intel Xeon).", "Our DFT code, r²SCAN single point with band energies (28 atoms, 75 k-points, bands at 4 k-points): 26 s on 4 vCPUs (Intel Xeon).", "Our DFT code, r²SCAN DFPT Γ-point phonons, permittivity and Born charges with their ground state (28 atoms, 48 k-points, further k-points of its own for the field's response): 1.8 min on 16 vCPUs (Intel Xeon).", "pydefect, finite-size charge corrections, 12 runs: 2 to 4 s each on 4 vCPUs, summing to 36 s.", "Its runs, timed or not, include those on the perfect crystal, and any on an element, but not those behind its hull of competing phases."]}}